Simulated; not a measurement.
{"formula": "Ni4Pd2O9", "space_group": "P-3c1", "property": "Bader charges", "method": {"name": "r²SCAN+U (U = 2.4 eV on Ni), with Bader's analysis of the density", "program": "our DFT code", "known_error": "In our tests on over 100 crystals, our DFT code's and VASP's mean charges of an element differed by 0.01 e in the median, and by about 0.3 e at most, in perchlorates, where our DFT code's match a calculation with all the electrons."}, "notes": ["A Bader charge is not an oxidation state: in a salt it's usually smaller, and in an alloy it also counts how the atoms share the space.", "Our own script averages the atoms' charges, and gives any maximum of the density on a bond between two like atoms of a non-metal or metalloid to those atoms.", "Electrons between the atoms, as in an electride, count as an atom's unless the density has a maximum there.", "The remaining notes are on the crystal's structure and ground state.", "r²SCAN+U can choose the wrong magnetic order, or give one to a crystal that really has none."], "caution": "The crystal's structure or ground state is in some doubt; see the notes after the results.", "values": {"mean_charges_e": {"Ni": 1.41, "Pd": 1.48, "O": -0.96}, "mean_basin_volumes_Å3": {"Ni": 8.0, "Pd": 11.0, "O": 10.5}}, "structure": {"cell": {"a": 5.017, "c": 13.597}, "sites": [["Ni", "4d", "1/3", "2/3", 0.013], ["Ni", "4d", "1/3", "2/3", 0.3176], ["Pd", "4c", 0, 0, 0.1499], ["O", "6f", 0.301, 0, 0.25], ["O", "12g", 0.0235, 0.3646, 0.9181]], "relaxed_in": "r²SCAN+U (U = 2.4 eV on Ni)", "starting_structure": "a calculated one from the Alexandria database"}, "ground_state": {"method": "r²SCAN+U", "program": "our DFT code", "energy_above_hull_meV_per_atom": 40, "magnetic_order": "ferromagnetic", "kind_of_order_is_decided_in_this_method": false}, "notes_on_the_results": {"notes": ["The remaining notes are on the crystal's structure and ground state.", "The magnetic order is undecided, since the lowest states are too close to rank with confidence.", "The Ni ions lie on a symmetry axis and, by a rough count from the net moment, may have their d level partly filled, and no run started from a Jahn–Teller distortion that alternates from ion to ion. So r²SCAN+U could have missed a gap that needs such a distortion, or an order of the orbitals or charges.", "The ground state's Fermi level lies about 0.4 eV below a gap of about 0.7 eV, with 4 holes between them for every 30 atoms.", "The crystal comes out as a metal with its U, which suits insulators: a U favours moments, and an order of charges or orbitals that would open a gap can be missed."]}, "run_times": {"this_property": ["Our DFT code, r²SCAN+U single point with Bader charges (30 atoms, 400 k-points, spin-polarised): 2.4 min on 16 vCPUs (Intel Xeon)."]}}